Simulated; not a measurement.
{"material": "amorphous SiO₂/largely crystalline HfO₂ with an oxide layer of 50% B and 50% Y", "family": "dipole layers between amorphous silica and largely crystalline hafnia", "design": {"dopant": "B", "codopant": "Y", "share": 50}, "added_cations_1e14_per_cm2": {"B": 3.63, "Y": 3.63}, "method": "Learned potentials made this structure. NEP89 quenched the two films, and PET-MAD relaxed them, and then, with every mass set to 25 u, melted the middle of the stack at 5000 K, held it at 3200 K for 4.5 ps, cooled it to 1400 K in 9 ps and then to 100 K, and relaxed it. r²SCAN at 500 eV (PAW, Γ point, dipole correction) then relaxed it for up to 12 steps, towards 0.12 eV/Å. Atoms tagged 0 stayed where the potentials put them, and those tagged 2 moved as one body. The undoped stacks' and crystalline oxides' values were calculated beforehand in the DFT code, with the same PAW files. A threshold shift is the vacuum step of a blank, which is the same stack with a layer of HfO₂, less this stack's.", "check_against_measurements": "This method missed its check: for six elements, differences between mean shifts were 0.32 V off, where 0.25 was allowed and predicting no change gives 0.44. That supports a large change's direction, and not its size. The other quantities are unchecked. No measured shift was compared for B. Measured with Y alone, in other stacks: −0.14 V for 0.1 nm of its oxide, and −0.22 V for 0.7 nm (Zheng et al., IEEE Transactions on Electron Devices, 2022).", "limits": "There is no silicon channel, gate metal or fixed charge, and the layer was put at the interface by hand. The potentials have no explicit long-range electrostatics. PET-MAD's energies favour large dipoles more than r²SCAN's do, so it probably exaggerates differences between layers. The slab's free faces can set its gap. The melt's height is fixed by an assumed volume for each oxide, which the added thickness mostly repeats.", "note": "This is one small glass. Its step scatters from glass to glass by 0.6 to 1.2 V, depending on the layer, so only the mean of many is a prediction. A state's shares are as the DFT code divides it among the atoms, and another division would give other shares.", "zero_of_the_shifts": "The blank only adds HfO₂ to HfO₂, which should shift nothing, yet its vacuum step lies 0.26 ± 0.05 V from that of the stack with no layer, for an unknown cause. So the zero of these shifts is unsure by about that much, and those from the blank were mostly more negative than the measured ones. This layer's mean shift is negative from the blank and positive from the stack with no layer, so the calculation doesn't show which way it moves a threshold.", "threshold_shift_of_all_cells_V": {"mean": -0.194, "standard_error": 0.08, "cells": 128, "mean_from_the_stack_with_no_layer": 0.071}, "r2SCAN": {"vacuum_step_hafnia_less_silica_eV": 1.055, "slab_gap_eV": 2.102, "highest_filled_state_shares": {"O": 0.95, "Si": 0.0, "Hf": 0.05, "Y": 0.0, "B": 0.0}, "lowest_empty_state_shares": {"O": 0.51, "Si": 0.48, "Hf": 0.0, "Y": 0.0, "B": 0.0}, "threshold_shift_V": -3.054, "largest_force_left_eV_per_angstrom": 0.513, "dopants": {"B": {"effective_coordination_number": 2.94, "oxygen_bond_angstrom": 1.37, "share_of_its_oxygens_on_Si": 0.17, "share_of_its_oxygens_on_Hf": 0.58}, "Y": {"effective_coordination_number": 5.02, "oxygen_bond_angstrom": 2.241, "share_of_its_oxygens_on_Si": 0.35, "share_of_its_oxygens_on_Hf": 0.59}}, "Si_O_Si_bridges": 41, "oxygens_on_one_Si": 13, "O_O_bonds": 0}, "HSE06_on_that_structure": {"vacuum_step_hafnia_less_silica_eV": 1.073, "slab_gap_eV": 3.095}, "structure_from_the_learned_potentials": {"cell_angstrom": [10.5, 10.5, 29.0], "elements": "O O O O Si O O Si O O O Si O O Si O O Si O O O O O O O O O O Si O Si O Si O O Si O Si O O O O Si O Si O O Si O O Si Si Si O O Si O O O O O Si Si O Si Si O Si Si Si O O O O O O O O O O O Hf Hf O Hf Hf O O O O O O O O O O O O O Hf O Hf O Hf O O O Hf O O O O Hf O O O O O Hf O Hf O Hf Hf Hf Hf Hf Hf Hf Hf O O O Hf Hf O O Hf O O O Hf O Hf O Y O O Y Y O O B O O O O B B Y O B O O", "tags": "10111101010011110011001101001001100010001001010101010111000000010100100111211111222121211122212122222212121112221111221211211111212212222222111211111111111111111111", "positions_angstrom": [[1.215, 2.239, 9.535], [8.316, 8.392, 5.465], [4.452, 4.894, 9.395], [0.944, 3.08, 11.939], [0.696, 3.553, 10.38], [9.521, 5.223, 12.545], [6.318, 6.711, 5.286], [4.469, 3.654, 10.392], [1.421, 1.264, 5.54], [2.009, 1.115, 15.307], [6.534, 1.057, 5.965], [5.37, 5.598, 5.978], [5.184, 10.358, 10.702], [3.036, 7.066, 9.45], [8.534, 9.17, 11.506], [7.01, 5.769, 11.976], [9.181, 1.003, 5.607], [1.27, 0.757, 8.837], [4.838, 2.28, 9.471], [7.17, 3.627, 13.536], [0.269, 9.429, 5.741], [5.67, 9.144, 5.773], [5.17, 8.337, 12.492], [0.933, 7.744, 10.86], [2.613, 5.385, 7.581], [8.636, 7.728, 12.179], [7.86, 4.992, 8.143], [8.038, 2.604, 7.323], [1.987, 6.498, 10.655], [3.978, 0.631, 5.741], [2.709, 4.539, 6.197], [8.949, 6.153, 10.099], [5.674, 9.792, 12.239], [3.137, 3.019, 6.494], [5.168, 0.045, 8.039], [8.206, 8.943, 8.365], [1.448, 10.093, 9.9], [0.126, 0.5, 6.124], [1.202, 4.577, 5.605], [2.591, 0.856, 7.91], [1.258, 5.1, 10.183], [9.595, 8.329, 7.787], [6.825, 8.054, 6.048], [2.752, 6.283, 12.025], [2.78, 1.459, 6.41], [3.056, 3.368, 11.056], [8.992, 4.563, 5.803], [8.558, 6.183, 11.683], [10.44, 6.802, 5.813], [7.333, 10.061, 12.252], [10.389, 5.257, 6.286], [1.003, 9.309, 11.284], [3.793, 6.082, 8.422], [9.986, 9.868, 11.599], [9.626, 3.671, 9.918], [10.339, 8.734, 16.099], [3.939, 5.173, 5.309], [8.042, 10.459, 7.8], [7.034, 8.044, 7.677], [0.086, 0.824, 7.736], [4.993, 6.322, 7.379], [9.786, 8.22, 6.171], [7.77, 4.099, 6.793], [8.062, 9.045, 9.954], [9.235, 4.966, 9.012], [4.975, 0.731, 9.431], [6.305, 4.276, 6.135], [5.329, 0.082, 6.416], [6.152, 4.632, 12.742], [7.97, 1.132, 6.688], [10.423, 5.112, 7.92], [2.025, 9.619, 12.495], [1.525, 6.641, 18.014], [10.13, 4.769, 17.727], [5.837, 7.06, 23.659], [2.432, 4.065, 17.003], [8.875, 8.692, 16.855], [7.793, 1.455, 19.153], [4.75, 0.194, 20.058], [8.433, 5.64, 15.262], [8.599, 1.808, 21.897], [1.879, 8.805, 23.286], [4.466, 0.056, 22.186], [9.175, 2.023, 14.17], [9.713, 3.558, 22.186], [0.092, 1.488, 15.506], [5.878, 5.303, 21.703], [2.289, 4.376, 19.364], [2.818, 1.868, 12.862], [2.84, 8.849, 18.931], [8.279, 7.054, 23.712], [3.027, 0.056, 23.71], [3.35, 5.306, 21.898], [10.237, 10.028, 15.124], [0.586, 7.058, 23.658], [4.723, 3.489, 20.154], [5.837, 3.556, 23.661], [0.629, 8.804, 21.701], [3.027, 3.556, 23.714], [1.879, 5.306, 23.286], [8.278, 0.055, 23.71], [7.131, 8.805, 23.287], [7.994, 3.619, 16.342], [1.88, 1.804, 23.286], [4.627, 7.007, 20.116], [0.628, 5.306, 21.699], [3.19, 8.94, 15.073], [0.839, 8.625, 19.382], [7.076, 6.472, 18.851], [3.35, 1.807, 21.897], [8.601, 8.805, 21.897], [8.599, 5.307, 21.896], [8.442, 10.389, 18.136], [10.26, 7.062, 20.0], [9.768, 3.689, 19.998], [9.873, 9.963, 19.476], [8.278, 3.557, 23.713], [5.877, 1.798, 21.704], [2.824, 7.999, 16.9], [0.627, 1.797, 21.702], [5.702, 5.293, 19.577], [4.774, 8.067, 17.383], [7.13, 1.804, 23.288], [0.975, 5.447, 16.336], [4.927, 8.828, 19.35], [0.528, 5.224, 19.541], [8.739, 3.193, 18.306], [9.183, 4.114, 14.134], [4.464, 3.557, 22.19], [5.824, 1.943, 19.595], [3.027, 7.055, 23.711], [5.878, 8.804, 21.703], [6.933, 0.766, 16.304], [9.716, 0.057, 22.184], [7.13, 5.306, 23.288], [3.35, 8.806, 21.896], [0.587, 3.558, 23.655], [4.465, 7.058, 22.187], [5.837, 0.057, 23.659], [0.586, 0.056, 23.658], [6.97, 3.759, 19.009], [3.004, 0.17, 13.938], [2.957, 6.263, 15.646], [9.716, 7.056, 22.184], [4.269, 4.978, 18.077], [4.44, 4.384, 15.891], [9.656, 1.524, 17.279], [5.36, 2.333, 15.446], [6.968, 7.5, 17.119], [7.007, 1.481, 14.212], [5.007, 5.207, 13.736], [0.354, 7.287, 15.57], [2.292, 2.747, 12.04], [5.191, 1.719, 17.714], [6.81, 9.307, 18.564], [5.579, 3.684, 11.537], [6.344, 5.415, 16.322], [5.823, 1.582, 16.542], [7.557, 4.88, 16.016], [3.743, 7.129, 13.631], [0.368, 3.827, 15.176], [2.993, 4.463, 18.224], [5.125, 0.332, 13.36], [0.943, 9.11, 17.28]]}, "structure_after_r2SCAN": {"cell_angstrom": [10.5, 10.5, 29.0], "elements": "O O O O Si O O Si O O O Si O O Si O O Si O O O O O O O O O O Si O Si O Si O O Si O Si O O O O Si O Si O O Si O O Si Si Si O O Si O O O O O Si Si O Si Si O Si Si Si O O O O O O O O O O O Hf Hf O Hf Hf O O O O O O O O O O O O O Hf O Hf O Hf O O O Hf O O O O Hf O O O O O Hf O Hf O Hf Hf Hf Hf Hf Hf Hf Hf O O O Hf Hf O O Hf O O O Hf O Hf O Y O O Y Y O O B O O O O B B Y O B O O", "tags": "10111101010011110011001101001001100010001001010101010111000000010100100111211111222121211122212122222212121112221111221211211111212212222222111211111111111111111111", "positions_angstrom": [[1.236, 2.231, 9.57], [8.316, 8.392, 5.465], [4.355, 4.861, 9.436], [0.918, 3.209, 11.928], [0.713, 3.582, 10.356], [9.801, 5.301, 12.371], [6.318, 6.711, 5.286], [4.463, 3.607, 10.433], [1.421, 1.264, 5.54], [2.793, 1.18, 15.397], [6.534, 1.057, 5.965], [5.37, 5.598, 5.978], [5.419, 10.394, 10.642], [3.07, 7.1, 9.42], [8.691, 9.177, 11.488], [7.238, 5.685, 11.749], [9.181, 1.003, 5.607], [1.27, 0.757, 8.837], [4.678, 2.268, 9.42], [7.654, 3.518, 13.184], [0.269, 9.429, 5.741], [5.67, 9.144, 5.773], [5.513, 8.282, 12.301], [0.988, 7.672, 10.843], [2.613, 5.385, 7.581], [8.713, 7.737, 12.163], [7.86, 4.992, 8.143], [8.038, 2.604, 7.323], [2.066, 6.462, 10.636], [3.978, 0.631, 5.741], [2.709, 4.539, 6.197], [9.084, 6.237, 9.997], [5.852, 9.796, 12.168], [3.137, 3.019, 6.494], [5.168, 0.045, 8.039], [8.206, 8.943, 8.365], [1.462, 10.038, 9.823], [0.126, 0.5, 6.124], [1.202, 4.577, 5.605], [2.591, 0.856, 7.91], [1.387, 5.051, 10.101], [9.595, 8.329, 7.787], [6.825, 8.054, 6.048], [2.887, 6.183, 11.953], [2.78, 1.459, 6.41], [3.209, 3.22, 11.338], [8.992, 4.563, 5.803], [8.755, 6.22, 11.6], [10.44, 6.802, 5.813], [7.53, 10.12, 12.233], [10.389, 5.257, 6.286], [1.168, 9.239, 11.248], [3.793, 6.082, 8.422], [10.16, 9.82, 11.624], [9.635, 3.678, 9.91], [11.162, 8.73, 15.733], [3.939, 5.173, 5.309], [8.042, 10.459, 7.8], [7.034, 8.044, 7.677], [0.086, 0.824, 7.736], [4.993, 6.322, 7.379], [9.786, 8.22, 6.171], [7.77, 4.099, 6.793], [8.165, 9.065, 9.952], [9.235, 4.966, 9.012], [5.003, 0.749, 9.422], [6.305, 4.276, 6.135], [5.329, 0.082, 6.416], [6.508, 4.464, 12.506], [7.97, 1.132, 6.688], [10.423, 5.112, 7.92], [2.351, 9.471, 12.279], [2.22, 6.512, 17.72], [10.781, 4.713, 17.395], [6.616, 6.977, 23.316], [3.036, 3.974, 16.741], [9.63, 8.834, 16.316], [8.512, 1.384, 18.784], [5.536, 0.089, 19.715], [9.017, 5.653, 15.016], [9.379, 1.725, 21.554], [2.659, 8.722, 22.942], [5.245, -0.026, 21.843], [9.742, 1.936, 13.959], [10.493, 3.475, 21.843], [0.868, 1.612, 15.218], [6.657, 5.22, 21.36], [2.949, 4.247, 19.108], [2.374, 1.658, 12.94], [3.601, 8.719, 18.648], [9.058, 6.971, 23.368], [3.806, -0.027, 23.367], [4.13, 5.224, 21.555], [11.408, 10.019, 14.732], [1.366, 6.975, 23.314], [5.476, 3.418, 19.806], [6.616, 3.473, 23.318], [1.409, 8.721, 21.357], [3.807, 3.473, 23.37], [2.658, 5.223, 22.942], [9.058, -0.028, 23.366], [7.911, 8.722, 22.944], [8.645, 3.562, 15.915], [2.659, 1.721, 22.942], [5.404, 6.929, 19.765], [1.407, 5.224, 21.356], [3.687, 8.762, 14.861], [1.588, 8.568, 19.136], [7.799, 6.367, 18.412], [4.13, 1.724, 21.554], [9.381, 8.722, 21.553], [9.378, 5.224, 21.552], [9.192, 10.313, 17.814], [10.984, 7.004, 19.669], [10.46, 3.593, 19.647], [10.615, 9.902, 19.166], [9.058, 3.475, 23.37], [6.657, 1.715, 21.36], [3.564, 7.851, 16.714], [1.406, 1.714, 21.358], [6.414, 5.218, 19.22], [5.543, 8.003, 17.037], [7.91, 1.721, 22.944], [1.63, 5.407, 16.036], [5.739, 8.741, 19.015], [1.212, 5.14, 19.228], [9.438, 3.136, 17.966], [9.693, 4.014, 13.891], [5.244, 3.474, 21.846], [6.553, 1.859, 19.26], [3.807, 6.973, 23.368], [6.658, 8.721, 21.36], [7.536, 0.639, 16.001], [10.495, -0.026, 21.841], [7.91, 5.223, 22.944], [4.13, 8.723, 21.553], [1.366, 3.475, 23.312], [5.245, 6.975, 21.844], [6.617, -0.026, 23.316], [1.366, -0.027, 23.314], [7.66, 3.677, 18.59], [3.196, -0.007, 13.945], [3.59, 6.134, 15.404], [10.495, 6.974, 21.841], [4.886, 4.912, 17.794], [5.024, 4.234, 15.655], [10.364, 1.485, 16.912], [6.008, 2.247, 15.169], [7.728, 7.425, 16.694], [7.614, 1.378, 13.96], [5.382, 5.023, 13.51], [1.043, 7.232, 15.226], [2.208, 2.666, 12.127], [5.814, 1.613, 17.422], [7.632, 9.165, 18.22], [5.806, 3.582, 11.31], [6.912, 5.314, 16.001], [6.439, 1.467, 16.252], [8.141, 4.838, 15.716], [4.141, 6.996, 13.42], [0.976, 3.782, 14.832], [3.624, 4.362, 17.958], [5.217, 0.31, 13.228], [1.666, 8.98, 17.013]]}, "run_times": ["melt and quench of 2 cells with the learned potential PET-MAD, 64 runs (164 atoms): 2,114 to 5,485 s each on 4 vCPUs (AMD EPYC, Intel Xeon).", "r²SCAN relaxation, 128 runs (164 atoms): 118 to 1,173 s each on 16 vCPUs (AMD EPYC, Intel Xeon).", "HSE06 single point, 4 runs (164 atoms): 602 to 1,145 s each on 16 vCPUs (Intel Xeon)."]}